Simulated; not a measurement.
{"formula": "CaScSn", "space_group": "Pnma", "property": "a calculation that gave no result", "of": {"calculation": "magnetocrystalline anisotropy", "settings": {"functional": "r2SCAN", "self-consistent": false}}, "method": {"name": "magnetocrystalline anisotropy, for the crystal as relaxed in r²SCAN", "program": "dft"}, "notes": ["The remaining notes are on the crystal's structure and ground state.", "r²SCAN can give a metal moments that are too large, or that the real one lacks, and can choose the wrong order."], "structure": {"cell": {"a": 8.072, "b": 4.635, "c": 9.063}, "sites": [["Ca", "4c", 0.0319, 0.25, 0.176], ["Sc", "4c", 0.129, 0.25, 0.5553], ["Sn", "4c", 0.2608, 0.25, 0.872]], "relaxed_in": "r²SCAN", "starting_structure": "a calculated one from the Alexandria database"}, "ground_state": {"method": "r²SCAN", "program": "dft", "energy_above_hull_meV_per_atom": 51, "magnetic_order": "ferromagnetic"}, "notes_on_the_results": {"notes": ["The anisotropy is not settled, since the spins' response to spin–orbit coupling could not be solved."]}, "run_times": {"this_calculation": ["r²SCAN single point with force-theorem magnetic anisotropy, stopped by an error (12 atoms, 108 k-points, spin-polarised): 60 s on 16 vCPUs (Intel Xeon)."]}}